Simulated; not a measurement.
{"formula": "K4ZnF6", "space_group": "R-3c", "property": "relaxed structure and formation energy", "method": {"name": "r²SCAN", "program": "dft", "known_error": "On oxides and halides in our tests, it missed measured formation enthalpies by 0.07 eV per atom and volumes by 1% on average. Its competing phases and elements may have used any of our builds. Put on one zero, their energies agreed within 0.13 meV per atom in nine of ten, but about one magnetic run in fifty ended in another state."}, "notes": ["A learned potential took the relaxation's first steps, and DFT finished it. No distortion of lower symmetry was looked for, except any that an order of spins or orbitals brings, so the crystal may be unstable against one.", "The hull is built from a list of measured and predicted phases of these elements, in the same method. Most of those were relaxed by a learned potential and then loosely by DFT, which in a few left the potential's cell as it was.", "A label such as K1 counts that element's sites, in the structure's order.", "The formation energy is relative to bcc K, hcp Zn and F₂ molecules.", "Our list of phases has no other structure of this formula, so none was compared.", "The gap of a halide in r²SCAN is typically 25 to 35% too narrow, by our tests."], "structure": {"cell": {"a": 10.002, "c": 12.534}, "sites": [["K", "6a", 0, 0, 0.25], ["K", "18e", 0.3659, 0, 0.25], ["Zn", "6b", 0, 0, 0], ["F", "36f", 0.0238, 0.1781, 0.4049]], "relaxed_in": "r²SCAN", "before_relaxation": {"source": "a calculated one from the Alexandria database", "space_group": "R-3c", "cell": {"a": 10.242, "c": 12.719}, "sites": [["K", "6a", 0, 0, 0.25], ["K", "18e", 0.3657, 0, 0.25], ["Zn", "6b", 0, 0, 0], ["F", "36f", 0.0255, 0.1782, 0.4044]]}}, "values": {"formation_energy_eV_per_atom": -2.884, "energy_above_hull_meV_per_atom": 10, "cohesive_energy_eV_per_atom": 3.81, "band_gap_eV": 5.73, "gap_is_direct": false, "least_direct_gap_eV": 5.81, "density_g_per_cm3": 3.08, "volume_Å3_per_atom": 16.45, "magnetic_order": "none", "dimensions_of_bonding": 3, "is_polar": false, "nearest_neighbours_Å": {"Zn–F": 2.06, "K–F": 2.56}, "neighbours": {"K1": "6 F at 2.56 Å [distorted KF₆ trigonal prism]", "K2": "8 F (4 at 2.70, 2 at 2.79 and 2 at 2.82 Å)", "Zn": "6 F at 2.06 Å [ZnF₆ octahedron]", "F": "1 Zn at 2.06 Å and 5 K at 2.56 to 2.82 Å"}, "shortest_distances_of_other_pairs_Å": {"K–Zn": 3.13, "K–K": 3.66}, "lowest_mixture_of_other_formulas": [{"formula": "K2ZnF4", "space_group": "I4/mmm", "share_of_atoms": 0.636, "formation_energy_eV_per_atom": -2.874, "structure_is_from": "the Materials Project"}, {"formula": "KF", "space_group": "Fm-3m", "share_of_atoms": 0.364, "formation_energy_eV_per_atom": -2.929, "structure_is_from": "the Materials Project"}], "energy_above_that_mixture_meV_per_atom": 10}, "notes_on_the_results": {"notes": ["The relaxed crystal is itself among the listed phases, one from Alexandria.", "No moments survive from a start with parallel spins.", "The band gap is indirect, from the zone-boundary point k = (0, 0.5, 1) to Γ. The least direct gap lies at Γ. Here k is in the reciprocal axes of the conventional cell."]}, "run_times": {"relaxation_and_ground_state": ["The learned potential PET-MAD, first guess at the structure, which DFT may not use (22 atoms): 16 s on 4 vCPUs (AMD EPYC).", "r²SCAN single point, 2 runs (22 atoms): 14 s (32 k-points, spin-polarised) and 15 s (108 k-points) on 4 vCPUs (AMD EPYC).", "r²SCAN relaxation (22 atoms, 32 k-points, 4 steps): 8 s on 16 vCPUs (AMD EPYC).", "r²SCAN single point with band energies, 2 runs (22 atoms, 32 k-points): 12 s (bands at 8 k-points) and 17 s (bands at 23 k-points) on 4 vCPUs (Intel Xeon).", "Together these used 7.1 vCPU-minutes."]}}